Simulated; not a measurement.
{"material": "amorphous SiO₂/largely crystalline HfO₂ with an oxide layer of 50% Nb and 50% Ti", "family": "dipole layers between amorphous silica and largely crystalline hafnia", "design": {"dopant": "Nb", "codopant": "Ti", "share": 50}, "added_cations_1e14_per_cm2": {"Nb": 3.63, "Ti": 3.63}, "method": "Learned potentials made this structure. NEP89 quenched the two films, and PET-MAD relaxed them, and then, with every mass set to 25 u, melted the middle of the stack at 5000 K, held it at 3200 K for 4.5 ps, cooled it to 1400 K in 9 ps and then to 100 K, and relaxed it. r²SCAN at 500 eV (PAW, Γ point, dipole correction) then relaxed it for up to 12 steps, towards 0.12 eV/Å. Atoms tagged 0 stayed where the potentials put them, and those tagged 2 moved as one body. The undoped stacks' and crystalline oxides' values were calculated beforehand in the DFT code, with the same PAW files. A threshold shift is the vacuum step of a blank, which is the same stack with a layer of HfO₂, less this stack's.", "check_against_measurements": "This method missed its check: for six elements, differences between mean shifts were 0.32 V off, where 0.25 was allowed and predicting no change gives 0.44. That supports a large change's direction, and not its size. The other quantities are unchecked. No measured shift was compared for Nb. Measured with Ti alone, in other stacks: about +0.25 V for 1 nm of its oxide (Maeng et al., Applied Physics Letters 96, 082905, 2010).", "limits": "There is no silicon channel, gate metal or fixed charge, and the layer was put at the interface by hand. The potentials have no explicit long-range electrostatics. PET-MAD's energies favour large dipoles more than r²SCAN's do, so it probably exaggerates differences between layers. The slab's free faces can set its gap. The melt's height is fixed by an assumed volume for each oxide, which the added thickness mostly repeats.", "note": "This is one small glass. Its step scatters from glass to glass by 0.6 to 1.2 V, depending on the layer, so only the mean of many is a prediction. A state's shares are as the DFT code divides it among the atoms, and another division would give other shares.", "zero_of_the_shifts": "The blank only adds HfO₂ to HfO₂, which should shift nothing, yet its vacuum step lies 0.26 ± 0.05 V from that of the stack with no layer, for an unknown cause. So the zero of these shifts is unsure by about that much, and those from the blank were mostly more negative than the measured ones. This layer's mean shift is negative from the blank and positive from the stack with no layer, so the calculation doesn't show which way it moves a threshold.", "threshold_shift_of_all_cells_V": {"mean": -0.101, "standard_error": 0.06, "cells": 127, "mean_from_the_stack_with_no_layer": 0.162}, "r2SCAN": {"vacuum_step_hafnia_less_silica_eV": -0.982, "slab_gap_eV": 3.177, "highest_filled_state_shares": {"O": 0.94, "Si": 0.0, "Hf": 0.06, "Nb": 0.0, "Ti": 0.0}, "lowest_empty_state_shares": {"O": 0.22, "Si": 0.0, "Hf": 0.04, "Nb": 0.05, "Ti": 0.68}, "threshold_shift_V": -0.035, "largest_force_left_eV_per_angstrom": 0.1, "dopants": {"Nb": {"effective_coordination_number": 4.71, "oxygen_bond_angstrom": 1.909, "share_of_its_oxygens_on_Si": 0.38, "share_of_its_oxygens_on_Hf": 0.43}, "Ti": {"effective_coordination_number": 4.54, "oxygen_bond_angstrom": 1.901, "share_of_its_oxygens_on_Si": 0.2, "share_of_its_oxygens_on_Hf": 0.47}}, "Si_O_Si_bridges": 42, "oxygens_on_one_Si": 12, "O_O_bonds": 0}, "structure_from_the_learned_potentials": {"cell_angstrom": [10.5, 10.5, 29.0], "elements": "O Si O O O Si Si Si Si O O Si O O O O Si O O O O O O Si O Si O O O O O Si O O O O Si O O Si O O Si O Si Si O O O Si Si Si Si O Si Si O Si O O O Si Si O O O O O O O O O O Hf O O O Hf Hf Hf O O O Hf O O O O Hf Hf Hf Hf O Hf Hf O O O O O Hf Hf O O O Hf Hf Hf O O O O O O O Hf O O O O O O O Hf O O Hf Hf Hf O O Hf O O O O Hf O O O O O O Hf O O O O O O O Nb Ti O O O Ti O Nb O O O Ti Nb Nb Ti O O O O", "tags": "10011101111111000001100011010111011110101011100001010001110100000111000122221112212121111111212211222121222122221112111221121212211122112211221211111111111111111111111111", "positions_angstrom": [[5.272, 7.358, 11.238], [4.524, 10.298, 5.676], [1.972, 4.996, 6.222], [3.392, 0.019, 9.676], [2.046, 4.738, 10.783], [4.82, 1.369, 13.41], [3.104, 3.962, 6.792], [8.376, 6.589, 10.801], [6.218, 8.443, 10.53], [0.971, 8.704, 10.064], [7.465, 8.68, 14.278], [0.779, 9.64, 11.398], [3.923, 0.794, 12.156], [7.101, 2.828, 10.23], [4.598, 0.019, 7.314], [3.506, 0.895, 5.013], [0.924, 6.164, 6.688], [7.426, 4.479, 6.069], [9.435, 8.549, 8.386], [0.995, 6.112, 12.91], [6.865, 9.626, 11.441], [1.912, 10.171, 6.618], [0.801, 6.593, 8.257], [9.848, 1.529, 6.02], [1.512, 8.948, 12.695], [8.726, 8.658, 15.297], [3.828, 8.836, 5.452], [8.079, 1.219, 12.022], [4.62, 3.964, 6.125], [2.115, 3.776, 13.357], [4.617, 4.836, 10.56], [0.048, 7.664, 9.205], [3.237, 8.404, 7.971], [6.018, 0.513, 14.183], [6.041, 5.415, 12.804], [3.487, 5.965, 12.602], [3.008, 1.055, 10.846], [7.57, 10.186, 7.27], [8.038, 3.615, 12.609], [2.565, 8.672, 6.496], [9.678, 9.686, 11.739], [9.697, 3.078, 6.427], [7.156, 2.52, 11.837], [7.579, 7.746, 10.03], [4.896, 5.884, 11.794], [2.15, 1.126, 5.896], [9.974, 0.565, 7.334], [9.91, 5.659, 6.304], [6.497, 2.114, 6.656], [3.299, 4.148, 9.874], [7.138, 0.727, 6.086], [8.303, 10.378, 11.189], [8.919, 4.444, 6.775], [8.658, 4.427, 8.394], [4.135, 9.626, 8.599], [7.329, 4.161, 9.324], [5.463, 9.025, 9.257], [2.146, 5.063, 12.38], [6.092, 4.233, 8.272], [1.46, 0.609, 11.191], [2.488, 2.455, 6.792], [8.942, 10.105, 8.152], [6.124, 3.7, 6.728], [1.508, 7.546, 6.014], [8.492, 1.073, 5.241], [7.492, 5.294, 10.446], [8.598, 0.194, 9.621], [9.871, 6.653, 10.267], [3.309, 4.565, 8.258], [6.03, 0.002, 5.14], [0.724, 1.404, 5.163], [5.714, 2.483, 12.591], [3.525, 2.796, 22.169], [5.275, 3.913, 22.45], [0.028, 5.323, 21.968], [5.268, 5.284, 23.919], [1.923, 1.493, 19.796], [7.606, 6.05, 17.045], [7.173, 10.462, 19.786], [7.028, 1.33, 23.56], [7.025, 0.073, 21.978], [8.718, 1.429, 19.745], [1.774, 0.034, 23.932], [7.076, 0.996, 16.134], [7.022, 8.047, 22.161], [3.806, 4.45, 15.447], [3.198, 7.007, 18.127], [3.086, 9.854, 18.116], [5.121, 3.172, 18.186], [3.656, 0.176, 19.869], [6.68, 5.368, 19.943], [0.032, 0.325, 19.765], [3.513, 5.324, 21.969], [8.945, 3.116, 18.604], [8.778, 3.912, 22.453], [8.771, 5.286, 23.92], [1.707, 9.429, 20.315], [5.062, 4.094, 20.265], [8.78, 0.034, 23.93], [5.275, 0.035, 23.933], [5.272, 9.165, 22.46], [3.502, 5.71, 19.894], [3.522, 0.072, 21.976], [4.977, 1.515, 19.292], [0.027, 2.797, 22.171], [3.518, 6.575, 23.554], [1.775, 3.914, 22.457], [1.622, 8.195, 18.645], [0.026, 0.074, 21.972], [0.021, 8.048, 22.164], [5.279, 2.477, 23.98], [1.767, 7.727, 23.984], [2.152, 3.985, 20.319], [4.835, 10.046, 16.117], [5.339, 9.583, 20.314], [3.526, 1.327, 23.56], [5.356, 7.345, 15.78], [8.167, 6.389, 19.038], [8.778, 4.298, 20.366], [1.778, 2.476, 23.987], [5.273, 7.724, 23.982], [10.115, 7.995, 14.703], [0.251, 9.828, 18.089], [7.02, 6.577, 23.549], [5.697, 5.482, 17.705], [7.018, 5.323, 21.964], [4.025, 6.126, 16.535], [8.773, 9.165, 22.456], [0.027, 1.326, 23.56], [8.699, 2.15, 16.545], [9.019, 4.616, 17.037], [10.213, 5.914, 19.788], [7.029, 2.798, 22.166], [8.768, 7.727, 23.981], [8.271, 7.812, 16.568], [5.219, 6.663, 20.182], [1.771, 9.165, 22.457], [3.52, 8.048, 22.17], [3.002, 2.064, 17.253], [7.023, 3.602, 18.684], [1.772, 5.285, 23.93], [8.776, 2.477, 23.987], [1.666, 6.693, 20.166], [0.021, 6.579, 23.554], [5.822, 2.385, 16.53], [7.167, 5.405, 15.192], [7.09, 0.038, 17.824], [1.646, 10.286, 15.88], [2.469, 7.16, 15.311], [0.447, 1.958, 15.245], [1.271, 4.036, 16.285], [1.291, 7.597, 13.998], [10.035, 3.622, 15.744], [0.207, 1.879, 18.061], [4.369, 8.721, 13.472], [3.214, 2.54, 10.183], [3.239, 0.339, 16.525], [0.241, 4.231, 18.828], [7.842, 5.23, 13.512], [9.57, 4.618, 14.374], [3.701, 1.727, 14.583], [9.04, 10.227, 15.658], [0.05, 0.65, 16.432], [1.824, 3.103, 18.664], [5.548, 8.915, 14.705], [2.571, 3.258, 15.074], [3.364, 4.375, 18.204], [8.812, 9.433, 20.29], [0.081, 7.083, 18.258], [8.458, 6.675, 12.422]]}, "structure_after_r2SCAN": {"cell_angstrom": [10.5, 10.5, 29.0], "elements": "O Si O O O Si Si Si Si O O Si O O O O Si O O O O O O Si O Si O O O O O Si O O O O Si O O Si O O Si O Si Si O O O Si Si Si Si O Si Si O Si O O O Si Si O O O O O O O O O O Hf O O O Hf Hf Hf O O O Hf O O O O Hf Hf Hf Hf O Hf Hf O O O O O Hf Hf O O O Hf Hf Hf O O O O O O O Hf O O O O O O O Hf O O Hf Hf Hf O O Hf O O O O Hf O O O O O O Hf O O O O O O O Nb Ti O O O Ti O Nb O O O Ti Nb Nb Ti O O O O", "tags": "10011101111111000001100011010111011110101011100001010001110100000111000122221112212121111111212211222121222122221112111221121212211122112211221211111111111111111111111111", "positions_angstrom": [[5.212, 7.355, 11.082], [4.524, 10.298, 5.676], [1.972, 4.996, 6.222], [3.422, 0.015, 9.706], [1.957, 4.797, 10.724], [4.598, 1.603, 13.358], [3.104, 3.962, 6.792], [8.342, 6.614, 10.727], [6.217, 8.396, 10.411], [0.96, 8.731, 10.031], [7.337, 9.059, 14.079], [0.725, 9.745, 11.292], [3.691, 0.916, 12.183], [7.108, 2.83, 10.236], [4.598, 0.019, 7.314], [3.506, 0.895, 5.013], [0.924, 6.164, 6.688], [7.426, 4.479, 6.069], [9.435, 8.549, 8.386], [0.87, 6.362, 12.715], [6.894, 9.527, 11.344], [1.912, 10.171, 6.618], [0.801, 6.593, 8.257], [9.848, 1.529, 6.02], [1.524, 9.16, 12.596], [8.593, 9.095, 15.093], [3.828, 8.836, 5.452], [7.912, 1.196, 12.028], [4.62, 3.964, 6.125], [1.922, 4.048, 13.36], [4.54, 4.837, 10.535], [0.048, 7.669, 9.194], [3.237, 8.404, 7.971], [5.795, 0.775, 14.172], [5.909, 5.443, 12.714], [3.373, 6.112, 12.49], [2.916, 1.11, 10.774], [7.57, 10.186, 7.27], [7.878, 3.556, 12.798], [2.565, 8.672, 6.496], [9.647, 9.747, 11.699], [9.697, 3.078, 6.427], [7.056, 2.549, 11.849], [7.505, 7.636, 9.824], [4.782, 5.94, 11.712], [2.15, 1.126, 5.896], [9.974, 0.565, 7.334], [9.91, 5.659, 6.304], [6.497, 2.114, 6.656], [3.221, 4.18, 9.858], [7.138, 0.727, 6.086], [8.251, 10.4, 11.158], [8.919, 4.444, 6.775], [8.658, 4.427, 8.394], [4.135, 9.626, 8.599], [7.334, 4.151, 9.324], [5.497, 9.056, 9.168], [2.01, 5.25, 12.298], [6.092, 4.233, 8.272], [1.337, 0.715, 10.988], [2.488, 2.455, 6.792], [8.942, 10.105, 8.152], [6.124, 3.7, 6.728], [1.508, 7.546, 6.014], [8.492, 1.073, 5.241], [7.556, 5.229, 10.499], [8.59, 0.232, 9.601], [9.856, 6.68, 10.258], [3.309, 4.565, 8.258], [6.03, 0.002, 5.14], [0.724, 1.404, 5.163], [5.533, 2.585, 12.434], [3.207, 3.429, 21.972], [4.957, 4.546, 22.253], [-0.29, 5.956, 21.771], [4.95, 5.917, 23.722], [1.65, 2.09, 19.564], [7.28, 6.599, 16.803], [6.854, 11.046, 19.58], [6.71, 1.963, 23.362], [6.708, 0.706, 21.78], [8.418, 1.989, 19.546], [1.456, 0.666, 23.734], [6.953, 1.459, 15.932], [6.704, 8.68, 21.963], [3.619, 4.811, 15.414], [2.933, 7.551, 17.918], [2.826, 10.411, 17.972], [4.866, 3.686, 17.908], [3.369, 0.804, 19.681], [6.386, 5.9, 19.725], [-0.252, 0.938, 19.598], [3.195, 5.957, 21.771], [8.663, 3.72, 18.484], [8.461, 4.544, 22.256], [8.454, 5.919, 23.723], [1.391, 10.041, 20.126], [4.753, 4.677, 20.082], [8.462, 0.667, 23.732], [4.958, 0.667, 23.736], [4.955, 9.797, 22.263], [3.233, 6.288, 19.709], [3.204, 0.705, 21.779], [4.761, 2.062, 19.081], [-0.29, 3.43, 21.974], [3.201, 7.208, 23.356], [1.458, 4.547, 22.259], [1.386, 8.767, 18.472], [-0.291, 0.707, 21.775], [-0.297, 8.681, 21.966], [4.961, 3.11, 23.782], [1.45, 8.36, 23.786], [1.87, 4.58, 20.108], [4.25, 10.12, 15.776], [5.028, 10.179, 20.132], [3.209, 1.96, 23.362], [5.378, 7.611, 15.733], [7.864, 6.907, 18.764], [8.461, 4.913, 20.181], [1.46, 3.109, 23.79], [4.955, 8.357, 23.784], [9.96, 8.38, 14.522], [-0.028, 10.452, 17.902], [6.702, 7.21, 23.352], [5.448, 5.874, 17.564], [6.7, 5.956, 21.767], [3.797, 6.554, 16.412], [8.455, 9.798, 22.259], [-0.291, 1.958, 23.363], [8.562, 2.587, 16.305], [8.725, 5.087, 16.856], [9.919, 6.552, 19.582], [6.711, 3.43, 21.969], [8.451, 8.359, 23.783], [8.116, 8.301, 16.382], [4.949, 7.235, 19.929], [1.453, 9.798, 22.26], [3.203, 8.68, 21.972], [2.773, 2.58, 17.022], [6.732, 4.038, 18.553], [1.454, 5.918, 23.733], [8.459, 3.11, 23.789], [1.381, 7.31, 19.977], [-0.297, 7.211, 23.356], [5.648, 2.799, 16.327], [7.064, 5.689, 15.019], [6.814, 0.484, 17.587], [1.35, 10.692, 15.726], [2.335, 7.49, 15.122], [0.41, 2.481, 15.203], [1.094, 4.538, 16.334], [1.104, 7.835, 13.842], [9.876, 4.093, 15.686], [-0.092, 2.498, 17.918], [4.436, 8.776, 13.218], [3.133, 2.572, 10.107], [2.953, 0.742, 16.286], [-0.05, 4.862, 18.693], [7.71, 5.35, 13.386], [9.514, 4.993, 14.23], [3.519, 2.053, 14.52], [8.879, 10.679, 15.425], [-0.204, 1.141, 16.316], [1.539, 3.724, 18.441], [5.422, 9.166, 14.55], [2.371, 3.584, 15.11], [3.118, 4.949, 18.016], [8.492, 10.024, 20.098], [-0.18, 7.707, 18.052], [8.305, 6.835, 12.329]]}, "run_times": ["melt and quench of 2 cells with the learned potential PET-MAD, 64 runs (170 atoms): 3,146 to 6,176 s each on 4 vCPUs (AMD EPYC, Intel Xeon).", "r²SCAN relaxation, 128 runs (170 atoms): 121 to 944 s each on 16 vCPUs (AMD EPYC, Intel Xeon).", "HSE06 single point, 4 runs (170 atoms): 525 to 1,645 s each on 16 vCPUs (AMD EPYC, Intel Xeon)."]}